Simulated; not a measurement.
{"formula": "BaFeIrP2", "space_group": "I-4m2", "property": "Bader charges", "method": {"name": "r²SCAN, with Bader's analysis of the density", "program": "our DFT code", "known_error": "In our tests on over 100 crystals, our DFT code's and VASP's mean charges of an element differed by 0.01 e in the median, and by about 0.3 e at most, in perchlorates, where our DFT code's match a calculation with all the electrons."}, "notes": ["A Bader charge is not an oxidation state: in a salt it's usually smaller, and in an alloy it also counts how the atoms share the space.", "Our own script averages the atoms' charges, and gives any maximum of the density on a bond between two like atoms of a non-metal or metalloid to those atoms.", "Electrons between the atoms, as in an electride, count as an atom's unless the density has a maximum there.", "The values leave out spin–orbit coupling.", "The remaining notes are on the crystal's structure and ground state.", "r²SCAN puts the magnetic metals Cr, Fe and Co too low in energy beside many of their compounds, so one that has been made can seem unstable, most of all where that element is among its competing phases.", "r²SCAN can give a metal moments that are too large, or that the real one lacks, and can choose the wrong order."], "caution": "The crystal's structure or ground state is in some doubt; see the notes after the results.", "structure": {"cell": {"a": 3.96, "c": 12.5}, "sites": [["Ba", "2a", 0, 0, 0], ["Fe", "2c", 0, 0.5, 0.25], ["Ir", "2d", 0, 0.5, 0.75], ["P", "4e", 0, 0, 0.3455]], "relaxed_in": "r²SCAN", "starting_structure": "a calculated one from the Open Quantum Materials Database"}, "values": {"mean_charges_e": {"Ba": 1.32, "Fe": 0.56, "Ir": -0.57, "P": -0.66}, "mean_basin_volumes_Å3": {"Ba": 25.7, "Fe": 11.6, "Ir": 20.1, "P": 20.4}}, "ground_state": {"method": "r²SCAN", "program": "our DFT code", "energy_above_hull_meV_per_atom": 30, "magnetic_order": "antiferromagnetic"}, "notes_on_the_results": {"notes": ["The remaining notes are on the crystal's structure and ground state.", "In its magnetic order, a distortion strains the crystal by up to 0.4%, which is averaged out in the structure that is given."]}, "run_times": {"this_property": ["Our DFT code, r²SCAN single point with Bader charges (10 atoms, 504 k-points, spin-polarised): 64 s on 16 vCPUs (AMD EPYC)."]}}